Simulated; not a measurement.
{"formula": "Fe2TiSb", "space_group": "Fm-3m", "property": "altermagnetism and spin splitting", "method": {"name": "r²SCAN", "program": "dft", "known_error": "Its classing of a given order agreed with a second analysis for all 137 antiferromagnets in our tests, so it is as sure as the calculated order and structure."}, "notes": ["The values leave out spin–orbit coupling.", "The remaining notes are on the crystal's structure and ground state.", "r²SCAN puts the magnetic metals Cr, Fe and Co too low in energy beside many of their compounds, so one that has been made can seem unstable, most of all where that element is among its competing phases.", "r²SCAN can give a metal moments that are too large, or that the real one lacks, and can choose the wrong order."], "caution": "The crystal's structure or ground state is in some doubt; see the notes after the results.", "structure": {"cell": {"a": 6.065}, "sites": [["Fe", "8c", 0.25, 0.25, 0.25], ["Ti", "4a", 0, 0, 0], ["Sb", "4b", 0.5, 0.5, 0.5]], "relaxed_in": "r²SCAN", "starting_structure": "a calculated one from the Open Quantum Materials Database"}, "values": {"is_altermagnet": false, "largest_spin_moment_within_a_sphere_μB": 1.72}, "ground_state": {"method": "r²SCAN", "program": "dft", "energy_above_hull_meV_per_atom": 137, "magnetic_order": "antiferromagnetic"}, "notes_on_the_results": {"notes": ["In the calculated order, spins are opposed in 1/3 of the Fe–Fe pairs at 3.03 Å and in 2/3 at 4.29 Å. The real crystal's pattern can be another.", "It isn't an altermagnet, since a translation takes one spin's atoms to the other's, which makes the two spins' bands the same at every k-point. None of the orders that were searched is one.", "The remaining notes are on the crystal's structure and ground state.", "In its magnetic order, a distortion strains the crystal by up to 2.4%, which is averaged out in the structure that is given."]}}